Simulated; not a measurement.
{"formula": "Sr12Au6N", "space_group": "R-3", "property": "Bader charges", "method": {"name": "r²SCAN, with Bader's analysis of the density", "program": "our DFT code", "known_error": "In our tests on over 100 crystals, our DFT code's and VASP's mean charges of an element differed by 0.01 e in the median, and by about 0.3 e at most, in perchlorates, where our DFT code's match a calculation with all the electrons."}, "notes": ["A Bader charge is not an oxidation state: in a salt it's usually smaller, and in an alloy it also counts how the atoms share the space.", "Our own script averages the atoms' charges, and gives any maximum of the density on a bond between two like atoms of a non-metal or metalloid to those atoms.", "Electrons between the atoms, as in an electride, count as an atom's unless the density has a maximum there.", "The values leave out spin–orbit coupling."], "structure": {"cell": {"a": 13.507, "c": 12.724}, "sites": [["Sr", "18f", 0.0303, 0.2188, 0.3956], ["Sr", "18f", 0.0434, 0.1835, 0.8873], ["Au", "18f", 0.053, 0.2728, 0.6487], ["N", "3a", 0, 0, 0]], "relaxed_in": "r²SCAN", "starting_structure": "a calculated one from the Alexandria database"}, "values": {"mean_charges_e": {"Sr": 1.24, "Au": -2.12, "N": -2.11}, "mean_basin_volumes_Å3": {"Sr": 25.5, "Au": 56.5, "N": 25.6}}, "ground_state": {"method": "r²SCAN", "program": "our DFT code", "energy_above_hull_meV_per_atom": 39, "magnetic_order": "none"}, "run_times": {"this_property": ["Our DFT code, r²SCAN single point with Bader charges (19 atoms, 160 k-points): 29 s on 16 vCPUs (Intel Xeon)."]}}